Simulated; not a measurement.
{"formula": "SrCa5O6", "space_group": "C2/m", "property": "point defect", "of": {"defect": "La on Sr's site"}, "method": {"name": "r²SCAN supercell at one k-point, searched from several starting structures in PBEsol, corrected for its size, and set against HSE06's band edges", "program": "VASP 6.6.1, with our DFT code for the band edges and the permittivity, and pydefect 0.10.1 for the correction", "known_error": "Twenty donors' levels were 0.15 eV from measured ones on average, but the seven deeper than 0.1 eV were 0.4 off and the worst 1.4; formation energies were 0.5 eV off for Schottky and Frenkel pairs, nearly all in halides, and a like calculation of neutral oxygen vacancies was 0.8 eV off."}, "notes": ["Charges from +1 to −1 were calculated, in a supercell of 60 atoms whose images lie 9.7 Å apart. There, at one mean-value k-point, away from Γ, VASP relaxed ten defect structures with PBEsol, and then, with r²SCAN, the best at each charge that the defect held. A relaxation stops, often at its first step in the second functional, once it is predicted to gain under 4 meV more in the first or 8 meV in the second, and that gain is counted. One that runs out of steps may have up to 50 meV left. The size correction (after Kumagai and Oba) uses a static permittivity of 15.3 to 15.6 by axis.", "The remaining notes are on the crystal's structure and ground state.", "The gap in r²SCAN is typically 20 to 30% too narrow, by our tests."], "caution": "Some of these results are doubtful; see the notes after them.", "structure": {"cell": {"a": 5.954, "b": 10.314, "c": 5.949, "beta": 109.48}, "sites": [["Sr", "2a", 0, 0, 0], ["Ca", "2d", 0, 0.5, 0.5], ["Ca", "4g", 0, 0.3334, 0], ["Ca", "4h", 0, 0.1683, 0.5], ["O", "4i", 0.2582, 0, 0.7435], ["O", "8j", 0.2433, 0.3281, 0.7462]], "relaxed_in": "r²SCAN", "starting_structure": "a calculated one from the Alexandria database"}, "values": {"host_band_gap_eV": 5.19, "stable_charges": [1, 0], "transition_levels": [{"charges": "+1/0", "above_valence_band_eV": 5.16, "below_conduction_band_eV": 0.03, "kind": "shallow donor"}], "formation_energy_with_fermi_level_at_valence_band_top_eV": {"+1": -3.98, "0": 1.18}, "formation_energy_with_fermi_level_in_mid_gap_eV": -1.39, "growth_for_these_energies": {"favours_the_defect": "most", "chemical_potentials_from_elements_at_0_K_eV": {"La": -0.28, "Sr": 0.0}, "in_equilibrium_with": ["the phases into which the crystal would decompose, in its place", "elemental Sr", "solid SrO from the Materials Project", "solid La₂O₃ from the Materials Project"]}}, "ground_state": {"method": "r²SCAN", "program": "our DFT code", "energy_above_hull_meV_per_atom": 19, "magnetic_order": "none"}, "notes_on_the_results": {"notes": ["Aligned by the mean electrostatic potential, HSE06's valence-band top lies 0.73 eV below r²SCAN's, and its conduction-band bottom 0.38 eV above r²SCAN's, whose gap is 4.09 eV with the supercell's settings. Unless it is said below, a deep level stays put while those edges move, so its depth changes by that edge's shift.", "The level (+1/0) is shallow: no deeper state of its electron was found by a search that began in PBEsol, and a hydrogen-like model with a calculated band mass of 0.56 free-electron masses binds it by roughly 0.032 eV.", "At a charge of +1, it has 6 O at 2.43 Å, where Sr had 6 O at 2.50 Å.", "These energies put the crystal 19 meV per atom above its competing phases of other formulas, which is within the functional's error, so it is taken as level with them, which narrows the chemical potentials' range or fixes them.", "Where La has a partly filled d or f shell, its levels are less sure, since r²SCAN misplaces such a shell. At a charge of −1 the extra electrons spread widely from each of the search's usual starting structures that settled in PBEsol, whose conduction band lies too low. So four distorted starting structures were relaxed again at a k-point where that band lies 0.58 eV higher. None gave a settled structure with those electrons localised in the gap. A DX centre isn't ruled out.", "O₂ is taken as no richer than at 1000 K and 1 bar, and all else is at 0 K. With the Fermi level less than 3.98 eV above the valence-band top its energy is below zero, so it would form until it had pushed the Fermi level back.", "Only the nearest neighbours are listed, so longer bonds may be left out. HSE06 often makes so wide a gap too narrow, by a few tenths of an eV or, in the widest, by over 2 eV, so levels may lie further from one edge or both than is given, and one just inside the true gap may be missed. The edges' error also passes into the formation energies of charged states, and of those with a shallow or localised carrier."]}, "run_times": {"this_property": ["Our DFT code, r²SCAN single point (12 atoms, 60 k-points): 9 s on 4 vCPUs (AMD EPYC).", "Our DFT code, HSE06 single point with band energies (12 atoms, 36 k-points, bands at 1 k-point): 34 s on 16 vCPUs (AMD EPYC).", "Our DFT code, r²SCAN single point with band energies (12 atoms, 5×5×5 k-mesh, bands at 4 k-points): 13 s on 4 vCPUs (AMD EPYC).", "Our DFT code, r²SCAN DFPT Γ-point phonons, permittivity and Born charges with their ground state (12 atoms, 60 k-points, further k-points of its own for the field's response): 26 s on 16 vCPUs (AMD EPYC).", "pydefect, finite-size charge corrections, 9 runs: 3 s each on 4 vCPUs (AMD EPYC), summing to 27 s.", "Its runs, timed or not, include those on the perfect crystal, and any on an element, but not those behind its hull of competing phases."]}}